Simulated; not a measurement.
{"formula": "CrCl2", "space_group": "Pnnm", "property": "relaxed structure and ground state", "method": {"name": "B3LYP", "program": "dft", "in_general": "The crystal is relaxed with density functional theory in a plane-wave PAW code, using B3LYP, a hybrid functional that was fitted to molecules, with a fifth of exact exchange, with spin. DFT starts from a learned potential's guess (PET-MAD or PET-OMat) where that lies near the starting structure, and from the starting structure too where the guess goes far. A few collinear magnetic orders are tried wherever a moment survives, and the relaxation keeps the starting symmetry unless such an order lowers it. All this is at 0 K, for perfectly ordered crystals, without zero-point energy, spin–orbit coupling, a Hubbard U or long-range dispersion forces. Here r²SCAN relaxes each crystal first and searches its magnetic orders. B3LYP then relaxes it again on a coarser k-mesh, and its energy is corrected to the usual mesh by the change that r²SCAN shows between the two. In HSE06, where we tested it, that leaves an error of about 2 meV per atom in an insulator, and up to 20 in a metal. Where both functionals give a crystal no moments and a gap of over 0.15 eV, and r²SCAN shows that the coarser mesh displaces its structure, that is corrected in the same way."}, "values": {"volume_Å3_per_atom": 28.17, "density_g_per_cm3": 2.41, "formation_energy_eV_per_atom": -1.508, "band_gap_eV": 4.19, "least_direct_gap_eV": 4.19, "magnetic_order": "antiferromagnetic", "net_spin_moment_μB_per_formula_unit": 0.0, "largest_atomic_spin_moment_μB": 3.44}, "structure": {"cell": {"a": 6.717, "b": 7.206, "c": 3.492}, "sites": [["Cr", "2a", 0, 0, 0], ["Cl", "4g", 0.3104, 0.3569, 0]], "relaxed_in": "B3LYP", "starting_structure": "a measured one from the Crystallography Open Database", "before_relaxation": {"space_group": "Pnnm", "cell": {"a": 5.957, "b": 6.621, "c": 3.48}, "sites": [["Cr", "2a", 0, 0, 0], ["Cl", "4g", 0.27, 0.359, 0]]}}, "measured": ["Measured at an unlisted temperature: a = 5.957 Å, b = 6.621 Å and c = 3.480 Å (Tracy et al., Acta Crystallographica 14, 927, 1961; COD 2310476). The relaxed volume is 23.1% larger. In the measured cell, the relaxed fractional coordinates put every atom within 0.25 Å of its measured place."], "notes_on_the_results": {"notes": ["Relaxed CrCl₂: space group Pnnm, 6 atoms in the primitive cell, 28.17 Å³ per atom, 2.41 g/cm³", "Neighbours: Cr has 4 Cl at 2.39 Å [CrCl₄ square, angles 86 to 94°]. Cl has 2 Cr at 2.39 Å (94° apart). The shortest Cr–Cr distance is 3.49 Å.", "The strongest bonds, judged by their lengths, form chains, and the shortest contact between those is Cr–Cl at 3.31 Å.", "Formation energy: −1.508 eV per atom, from antiferromagnetic bcc Cr (space group Im-3m) and Cl₂ molecules.", "Magnetism: undecided, since B3LYP can't rank its best parallel and opposed orders. The results here are for the one that is antiferromagnetic, with no net moment. Spins are opposed in all of the Cr–Cr pairs at 3.49 Å. The spins form (111) layers 1.4 Å apart, two up and two down. The moments within atomic spheres, whose radii are about 0.4 of each atom's shortest bond and so grow with it, are Cr ±3.44 μB. r²SCAN searched the magnetic orders from 13 collinear starts, and its best with opposed spins was then relaxed in B3LYP, as were parallel spins. In B3LYP it lies 9.9 meV per Cr below them, give or take 12 on these k-meshes, which is too little to rank them. The order that can't be ranked against this one has a net moment. So that difference isn't given as the energy between orders. In r²SCAN itself, the best order with opposed spins lies 8.9 meV per Cr below parallel spins.", "r²SCAN had relaxed the crystal to 23.19 Å³ per atom.", "Band gap (B3LYP): 4.19 eV, direct. That is in the zone of the magnetic cell, which is twice as large as the crystal's primitive cell and folds its bands. On this structure r²SCAN's gap is 1.92 eV, and its least direct gap is 1.94 eV."]}, "run_times": {"this_calculation": ["r²SCAN single point, 22 runs (spin-polarised): from 4 s (6 atoms, 60 k-points) to 14 s (12 atoms, 108 k-points) on 4 vCPUs (AMD EPYC), summing to 2.3 min.", "r²SCAN single point, 2 runs (24 atoms, spin-polarised, light settings): 6 s (20 k-points) and 11 s (18 k-points) on 16 vCPUs (Intel Xeon).", "r²SCAN relaxation (6 atoms, 60 k-points, spin-polarised, 8 steps): 9 s on 4 vCPUs (AMD EPYC).", "r²SCAN relaxation, 6 runs (spin-polarised): from 6 s (6 atoms, 324 k-points, 2 steps) to 24 s (12 atoms, 162 k-points, 2 steps) on 16 vCPUs, summing to 83 s.", "B3LYP single point, 2 runs (spin-polarised): 17 s (6 atoms, 54 k-points) and 45 s (12 atoms, 3×3×3 k-mesh) on 16 vCPUs (Intel Xeon).", "PBEsol+U single point, 4 runs (spin-polarised): from 3 s (6 atoms, 45 k-points) to 7 s (12 atoms, 3×3×3 k-mesh) on 4 vCPUs (AMD EPYC), summing to 19 s.", "PBEsol+U search for the lowest filling of the orbitals, 2 runs (spin-polarised, light settings): 2 s (6 atoms, 45 k-points) and 4 s (12 atoms, 3×3×3 k-mesh) on 4 vCPUs (AMD EPYC).", "B3LYP single point, 2 runs (spin-polarised): 50 s (6 atoms, 54 k-points) and 1.7 min (12 atoms, 3×3×3 k-mesh) on 16 vCPUs (Intel Xeon).", "B3LYP relaxation, 4 runs (spin-polarised): from 32 s (6 atoms, 32 k-points, 2 steps) to 2.5 min (12 atoms, 3×3×3 k-mesh, 9 steps) on 16 vCPUs, summing to 6.0 min.", "r²SCAN single point with band energies, 2 runs (12 atoms, 108 k-points, spin-polarised): 23 s (bands at 40 k-points) and 29 s (bands at 54 k-points) on 16 vCPUs (Intel Xeon).", "B3LYP single point with band energies (12 atoms, 3×3×3 k-mesh, bands at 3 k-points, spin-polarised): 68 s on 16 vCPUs (Intel Xeon).", "Together these used 3.7 vCPU-hours."]}}